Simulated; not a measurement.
{"formula": "CuH10As4O16", "space_group": "P-1", "property": "band gap and magnetic moments under pressure", "method": {"name": "r²SCAN+rVV10, from cells of slightly less and more volume with the shape and atoms relaxed, at 0 K", "program": "dft", "known_error": "In our tests of r²SCAN on nine mostly stiff crystals without moments, the gap's dE/d ln V was on average 1.0 eV from the measured one and its dE/dP 7 meV per GPa, though a soft crystal's error per GPa can be many times that, and those tests say nothing of a magnet's slopes."}, "notes": ["Its molecules, chains or layers are only weakly bound to one another, so the modulus, and any slope per GPa, is rough.", "The remaining notes are on the crystal's structure and ground state.", "Without a U, the gap in r²SCAN+rVV10 of a compound with moments on an open d shell can be several times too narrow.", "r²SCAN+rVV10 can choose the wrong magnetic order, or give one to a crystal that really has none."], "structure": {"cell": {"a": 5.355, "b": 7.514, "c": 8.103, "alpha": 106.16, "beta": 97.82, "gamma": 93.76}, "sites": [["Cu", "1a", 0, 0, 0], ["H", "2i", 0.0216, 0.4097, 0.2162], ["H", "2i", 0.0961, 0.1098, 0.4272], ["H", "2i", 0.3322, 0.2881, 0.9266], ["H", "2i", 0.4141, 0.9609, 0.3041], ["H", "2i", 0.4347, 0.4598, 0.3446], ["As", "2i", 0.0397, 0.2828, 0.6986], ["As", "2i", 0.4162, 0.8094, 0.7913], ["O", "2i", 0.105, 0.2446, 0.4916], ["O", "2i", 0.115, 0.9035, 0.2757], ["O", "2i", 0.1348, 0.5311, 0.2657], ["O", "2i", 0.1427, 0.79, 0.8664], ["O", "2i", 0.3147, 0.3634, 0.8424], ["O", "2i", 0.3284, 0.1548, 0.0541], ["O", "2i", 0.4101, 0.9752, 0.6825], ["O", "2i", 0.4106, 0.6006, 0.6367]], "relaxed_in": "r²SCAN+rVV10", "starting_structure": "a calculated one from the Materials Project"}, "values": {"gap_slope_with_pressure_meV_per_GPa": -52.7, "gap_slope_with_log_volume_eV": 1.84, "least_direct_gap_slope_with_log_volume_eV": 1.75, "log_moment_slope_with_log_volume": null, "hydrostatic_bulk_modulus_GPa": 34.9}, "ground_state": {"method": "r²SCAN+rVV10", "program": "dft", "energy_above_hull_meV_per_atom": 4, "band_gap_eV": 1.93, "magnetic_order": "antiferromagnetic"}, "notes_on_the_results": {"notes": ["With 2% less and more volume (steps of 0.02 in ln V), and the shape and atoms relaxed, in the same magnetic order, the pressure changes by +0.75 and −0.65 GPa, which is a bulk modulus of 34.9 GPa. Each 1% of volume changes a by 0.19%, b by 0.35% and c by 0.56%, and the angles too.", "The r²SCAN+rVV10 gap changes by −37 meV when squeezed and by +37 meV when stretched, so dE/d ln V is 1.84 eV and dE/dP is −52.7 meV per GPa.", "The least direct gap changes by −35 meV when squeezed and by +35 meV when stretched, so its dE/d ln V is 1.75 eV and its dE/dP is −50.1 meV per GPa.", "The moments are too weak for a slope, at 0.034 μB per atom. From the squeezed cell to the stretched one, the integral of the spin density's size is 0.034, 0.034 and 0.035 μB per atom."]}, "run_times": {"this_property": ["r²SCAN+rVV10 relaxation in a fixed cell, 9 runs (62 atoms, 60 k-points, spin-polarised): from 68 s (2 steps) to 2.5 min (8 steps) on 16 vCPUs (AMD EPYC), summing to 16 min.", "r²SCAN+rVV10 single point with band energies, 3 runs (62 atoms, 60 k-points, bands at 65 k-points, spin-polarised): 66 to 71 s each on 16 vCPUs (AMD EPYC), summing to 3.4 min.", "Together these used 5.3 vCPU-hours."]}}